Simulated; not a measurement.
{"material": "Fm-3m Co(100) on Pm-3n W(100)", "family": "joints between two conductors", "design": {"substrate": "W Pm-3n", "film": "Co Fm-3m", "fit": 1}, "method": "One abrupt interface between two stoichiometric slabs in vacuum, at 0 K, with the film strained to the substrate. Indices are on the axes of each space group's standard setting. Each crystal was relaxed beforehand in r²SCAN+rVV10 in VASP. The learned potential PET-MAD ranked its faces and endings, and with D3 chose the arrangement, and but for magnetic metals and some other magnets set the film's thinning and inner displacements and each slab's far face, which DFT holds as they are. r²SCAN+rVV10 in our DFT code (PAW, 480 eV, dipole correction) relaxed up to 6 Å on each side of the interface, and the same atoms of each slab alone, for up to three pairs of endings. The values are those of the pair with the highest work of separation less the cost of its two cuts, which is the potential's less what the bare slabs gain in DFT.", "check_against_measurements": {"summary": "The works were compared with published values for 30 pairs. The 6 pairs of solid elements, whose values rest on estimated surface energies, were 0.27 J/m² off (root mean square), but the 24 of a metal on a carbide, nitride or boride, mostly measured as liquid drops and then raised by 28% (the median by which the solid metals' calculated surface energies exceed their liquids' measured surface tensions), were 1.3 J/m² too high on average, and their differences hardly beat predicting none (1.15 against 1.26 J/m²). The work functions of 41 faces, nearly all of elements, were 0.31 eV off, and 0.11 eV too low on average. Works between other compounds, and the distance, are unchecked. About a fifth of the library was added after this comparison: most of its magnets, ordered alloys and semimetals, every crystal of over 24 atoms, and those with Pr, Nd or a noble gas.", "properties": {"work of separation": {"bar": "missed, with an error in a change of 1.18 J/m², against a bar of 0.45 and 1.44 for predicting no change", "least_change_taken_as_resolved": "1.45 J/m²"}, "contact potential": {"bar": "missed, with an error in a change of 0.41 eV, against a bar of 0.30 and 0.82 for predicting no change", "least_change_taken_as_resolved": "0.45 eV"}}}, "warnings": ["Nothing tests whether the two crystals would react, or whether this interface could be grown. Other faces, endings or oxygen contents can give very different values."], "substrate": {"formula": "W", "space_group": "Pm-3n", "lattice_lengths_A": [5.037, 5.037, 5.037], "face": "(100)", "cells_in_the_ending": 1, "outer_planes_before_relaxing": "W₃, W at 1.3 Å, W₃ at 2.5 Å", "bare_work_function_eV": 5.13}, "film": {"formula": "Co", "space_group": "Fm-3m", "lattice_lengths_A": [3.502, 3.502, 3.502], "face": "(100)", "cells_in_the_ending": 1, "outer_planes_before_relaxing": "Co, Co at 1.8 Å", "note": "The lattice lengths are the unstrained crystal's, and the bare levels the strained film's.", "bare_work_function_eV": 4.42}, "fit": "4 cells of Co(100) on 1 of W(100), with [01-1] along [010], in 25.4 Å² and 48 atoms; the film is strained by +1.7% and +1.7% in the plane and −1.9% along its normal", "values": {"work_of_separation_J_per_m2": 5.7, "shortest_distance_across_A": 2.41, "contact_potential_eV": -0.71}, "standard_errors": {}, "definitions": {"work_of_separation_J_per_m2": "The energy to part the interface into two relaxed slabs, with the film still strained.", "shortest_distance_across_A": "The shortest distance between an atom of the substrate and one of the film.", "contact_potential_eV": "The film's work function less the substrate's, on the bare faces that join."}, "search": ["the learned potential PET-MAD, with D3's dispersion, relaxed 32 placings of 2 pairs of endings, and has a work of separation of 6.41 J/m² for this one", "W ends, before relaxing and in one cell of its face, in W₃, W at 1.3 Å, W₃ at 2.5 Å", "the potential has no spin, and was given Ni in place of Co", "in the search, ferromagnetic Co kept its bulk's structure throughout"], "other_endings": ["in the same DFT with W ending in W, W₃ at 1.3 Å, W at 2.5 Å, which ranks 1.00 J/m² behind: contact potential +0.01 eV and work of separation 4.69 J/m² (its joined cell's furthest atom, of W, moved 0.19 Å)"], "bonding": "shortest distance across 2.41 Å (Co–W, the film's atom first); contacts within 1.17 times their covalent radii and 0.7 Å of both atoms' shortest: Co–W 47.3 per nm² at 2.41–3.09 Å", "structure": {"cell_A": [[5.037, 0.0, 0.0], [0.0, 5.037, 0.0], [0.0, 0.0, 38.4]], "symbols": "W W W W W W W W W W W W W W W W W W W W Co Co Co Co Co Co Co Co Co Co Co Co Co Co Co Co Co Co Co Co Co Co Co Co Co Co Co Co", "substrate_atoms": 20, "positions_from_the_learned_potential_A": [[5.03, 2.52, 7.53], [0.0, 5.04, 8.49], [2.52, 1.25, 8.73], [2.52, 3.79, 8.73], [5.04, 2.52, 9.91], [2.52, 2.52, 11.18], [1.25, 5.04, 11.16], [3.79, 5.04, 11.16], [0.0, 2.52, 12.45], [0.0, 0.0, 13.69], [2.52, 1.26, 13.69], [2.52, 3.78, 13.69], [5.04, 2.52, 15.0], [2.52, 2.52, 16.18], [1.26, 5.03, 16.17], [3.78, 5.04, 16.17], [5.03, 2.52, 17.65], [5.03, 0.0, 18.6], [2.51, 1.27, 18.61], [2.52, 3.77, 18.61], [3.77, 2.52, 30.87], [5.03, 1.26, 29.15], [3.77, 2.52, 27.43], [5.03, 1.26, 25.71], [3.77, 2.52, 24.0], [5.03, 1.26, 22.28], [3.77, 2.52, 20.56], [1.25, 2.52, 30.87], [2.51, 1.26, 29.15], [1.25, 2.52, 27.43], [2.51, 1.26, 25.71], [1.25, 2.52, 24.0], [2.51, 1.26, 22.28], [1.25, 2.52, 20.56], [3.77, 0.0, 30.87], [5.03, 3.78, 29.15], [3.77, 0.0, 27.43], [5.03, 3.78, 25.71], [3.77, 0.0, 24.0], [5.03, 3.78, 22.28], [3.77, 0.0, 20.56], [1.25, 0.0, 30.87], [2.51, 3.78, 29.15], [1.25, 0.0, 27.43], [2.51, 3.78, 25.71], [1.25, 0.0, 24.0], [2.51, 3.78, 22.28], [1.25, 0.0, 20.56]], "relaxed_positions_A": [[5.03, 2.52, 7.53], [0.0, 5.04, 8.49], [2.52, 1.25, 8.73], [2.52, 3.79, 8.73], [5.04, 2.52, 9.91], [2.52, 2.52, 11.18], [1.25, 5.04, 11.16], [3.79, 5.04, 11.16], [0.0, 2.52, 12.45], [0.0, 0.0, 13.69], [2.52, 1.26, 13.69], [2.52, 3.78, 13.69], [5.04, 2.52, 15.02], [2.52, 2.52, 16.17], [1.25, 5.04, 16.18], [3.78, 5.04, 16.18], [5.03, 2.52, 17.64], [5.03, 0.0, 18.69], [2.52, 1.26, 18.59], [2.52, 3.78, 18.59], [3.77, 2.52, 30.85], [5.03, 1.26, 29.13], [3.77, 2.52, 27.42], [5.03, 1.26, 25.7], [3.78, 2.52, 24.01], [5.03, 1.29, 22.29], [3.82, 2.52, 20.48], [1.25, 2.52, 30.85], [2.51, 1.26, 29.13], [1.25, 2.52, 27.42], [2.51, 1.26, 25.7], [1.25, 2.52, 24.01], [2.51, 1.32, 22.29], [1.2, 2.52, 20.48], [3.77, 0.0, 30.85], [5.03, 3.78, 29.13], [3.77, 0.0, 27.42], [5.03, 3.78, 25.7], [3.77, 0.0, 23.98], [5.03, 3.75, 22.29], [3.73, 0.0, 20.72], [1.25, 0.0, 30.85], [2.51, 3.78, 29.13], [1.25, 0.0, 27.42], [2.51, 3.78, 25.7], [1.26, 0.0, 23.98], [2.51, 3.72, 22.29], [1.3, 0.0, 20.72]], "largest_force_eV_per_A": 0.027}, "run_times": ["structure search with the learned potential PET-MAD and D3 (48 atoms): 89 s on 16 vCPUs (AMD EPYC).", "r²SCAN+rVV10 relaxation of a slab in our DFT code, 5 runs (20 to 48 atoms): 30 to 616 s each on 16 vCPUs (AMD EPYC, Intel Xeon).", "r²SCAN+rVV10 single point of a slab in our DFT code, 5 runs (20 to 48 atoms): 15 to 217 s each on 16 vCPUs (AMD EPYC, Intel Xeon)."]}